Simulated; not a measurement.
{"formula": "Ca4Se3S", "space_group": "P2/c", "property": "orbital make-up of the electronic states", "method": {"name": "r²SCAN+rVV10, with Löwdin's projections of the states", "program": "our DFT code", "known_error": "In our tests on 61 crystals, our DFT code and VASP agreed within 0.05 eV on a centre and 1 point on a share nine times in ten, but another choice of orbitals often changes a share by 10 to 60% of itself, and typically moves a centre by 0.1 eV, or by 0.3 for an early metal's d and 0.7 for a metal's p."}, "notes": ["Our DFT code projects the states on free atoms' orbitals, made orthogonal by Löwdin's method, and our own script averages over energy, so counts and shares are approximate.", "A shell's centre is the mean energy of the middle 80% of its filled states, over all its element's atoms, and its marks are the means around their 10% and 90% points. Its count includes its share of the bonds, so a formally empty shell has one too.", "Energies are from the valence-band top, and states are counted down to −17 eV. A shell may have gaps between its marks, so its centre is a mean and needn't be a level. Weight in a distant band can pull a mark far out, and the centre too.", "The shares of the highest filled and the lowest empty state are means over any states that are degenerate with them. Those within 0.3 eV can differ, since a flatter band nearby can outweigh that state.", "The rest of the states lies in shells that aren't named, such as most elements' outer s, or in no orbital, as between the atoms. Most metals' empty p shells aren't projected on, so their neighbours' counts and shares take in part of that weight.", "The empty d shell of Ca is projected on for the shares, and not for the counts.", "The d shell of Ca is wide enough to take in part of the neighbours' states, so its weight in the filled states can be too high.", "These states are calculated without spin–orbit coupling, which would split Se 4p.", "The remaining notes are on the crystal's structure and ground state.", "The gap in r²SCAN+rVV10 is typically 20 to 30% too narrow, by our tests."], "values": {"filled_shells": {"Se 4p": {"electrons_per_atom": 5.4, "centre_eV": -1.5, "lower_mark_eV": -2.7, "upper_mark_eV": -0.7}, "S 3p": {"electrons_per_atom": 5.4, "centre_eV": -1.77, "lower_mark_eV": -2.7, "upper_mark_eV": -1.0}}, "shares_within_0.3_eV_of_the_valence_band_top_percent": {"Se 4p": 80, "S 3p": 14, "Ca 3d": 5, "the rest": 1}, "shares_within_0.3_eV_of_the_conduction_band_bottom_percent": {"Ca 3d": 92, "Se 4p": 1, "the rest": 6}, "shares_of_the_highest_filled_state_percent": {"Se 4p": 84, "S 3p": 14, "Ca 3d": 1, "the rest": 1}, "shares_of_the_lowest_empty_state_percent": {"Ca 3d": 94, "the rest": 6}}, "structure": {"cell": {"a": 7.165, "b": 8.275, "c": 7.164, "beta": 109.47}, "sites": [["Ca", "4g", 0.2518, 0.129, 0.0043], ["Ca", "4g", 0.2572, 0.3789, 0.4986], ["Se", "2e", 0, 0.1258, 0.25], ["Se", "2e", 0, 0.6243, 0.25], ["Se", "2f", 0.5, 0.8742, 0.25], ["S", "2f", 0.5, 0.3762, 0.25]], "relaxed_in": "r²SCAN+rVV10", "starting_structure": "a calculated one from the Alexandria database"}, "ground_state": {"method": "r²SCAN+rVV10", "program": "our DFT code", "energy_above_hull_meV_per_atom": 6, "magnetic_order": "none"}, "run_times": {"this_property": ["Our DFT code, r²SCAN+rVV10 single point with density of states, 2 runs (16 atoms, 48 k-points, 448-point k-mesh for the density of states): 42 to 44 s each on 16 vCPUs (AMD EPYC).", "Of these, the runs added for the analysis of the shells (methods run: r²SCAN+rVV10) used 11 vCPU-minutes.", "Of these, the runs added for the analysis of the band edges (methods run: r²SCAN+rVV10) used 12 vCPU-minutes.", "A calculation may also rest on runs that weren't added for it."]}}